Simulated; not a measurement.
{"formula": "Ni2ZrIn", "space_group": "Fm-3m", "property": "Raman spectrum", "method": {"name": "harmonic modes at Γ, from force constants by perturbation theory in r²SCAN", "program": "The DFT code, with our own scripts for the modes and their symmetries", "known_error": "In our tests on 8 metals, half of 23 measured Raman lines were met within 2.1%, but three were 13 to 15% off."}, "notes": ["The lines' areas aren't calculated.", "The k-points can move a metal's low modes far: in our tests a denser mesh raised one by half in one metal, and made a large imaginary one real in another."], "caution": "Some of these results are doubtful; see the notes after them.", "values": {"lines_allowed_by_symmetry": 1, "strongest_line_cm-1": 89, "strongest_line_percent_of_area": null, "strongest_line_efficiency_1e-9_per_cm_per_sr": null, "total_efficiency_1e-9_per_cm_per_sr": null, "lines": [{"frequency_cm-1": 89, "symmetry": "T2g", "kinetic_energy_and_motion": "Ni 100%"}], "optical_modes_by_where_symmetry_allows_them": {"Raman": "T2g", "infrared": "2T1u"}}, "structure": {"cell": {"a": 6.269}, "sites": [["Ni", "8c", 0.25, 0.25, 0.25], ["Zr", "4a", 0, 0, 0], ["In", "4b", 0.5, 0.5, 0.5]], "relaxed_in": "r²SCAN", "starting_structure": "a calculated one from the Materials Project"}, "ground_state": {"method": "r²SCAN", "program": "dft", "energy_above_hull_meV_per_atom": 1, "magnetic_order": "none"}, "notes_on_the_results": {"notes": ["In r²SCAN the crystal has no gap, so any laser would be in resonance.", "A separate calculation of its harmonic spectrum, by frozen waves, found no imaginary mode at its own wavevectors."]}, "run_times": {"this_property": ["r²SCAN DFPT Γ-point phonons with their ground state (4 atoms, 15×15×15 k-mesh): 4.1 min on 16 vCPUs (Intel Xeon)."]}}